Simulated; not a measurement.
{"formula": "Np2O2BrCl", "space_group": "P4mm", "property": "Mössbauer parameters", "of": {"nucleus": "237Np"}, "method": {"name": "r²SCAN", "program": "dft", "known_error": "In our tests its isomer shifts missed 6 measured ones by 6 mm/s on average, of a range of 92."}, "notes": ["The parameters are for atoms at rest. They are calculated with harder PAW data than usual. Velocities are for the γ ray of 59.54 keV. They are calculated without the U, on the structure and in the magnetic order that r²SCAN+U gave. The coupling is eQVzz, for the ground level's tabulated quadrupole moment Q of +3886 mb (Stone, IAEA, INDC(NDS)-0833, 2021). A site's number counts its element's sites in the structure's order.", "The isomer shift is against NpAl₂, from the density at the nucleus by a straight line that is fitted to the measured shifts of 6 sites. So few sites, of which only one is in a metal, make the known error itself unsure. The one of Np(VI) was missed by 16 mm/s when it was left out of the fit. We haven't compared this nucleus's calculated couplings with measured ones.", "Spin–orbit coupling is left out, which can move the gradients at and beside Np. In our tests it moved some heavy elements' by next to nothing, and Bi's in Bi₂Se₃ by over half.", "The gradients are those of the magnetic state, whose order, uneven filling of the orbitals or slight distortion can give a site a gradient or an asymmetry that the structure's symmetry forbids.", "The remaining notes are on the crystal's structure and ground state.", "The ground state's moments on neptunium are the spins alone, without the orbital moments that spin–orbit coupling brings. The real moments on neptunium, and their order, may be quite different, or they may vanish.", "r²SCAN+U can choose the wrong magnetic order, or give one to a crystal that really has none."], "caution": "The crystal's structure or ground state is in some doubt; see the notes after the results.", "structure": {"cell": {"a": 4.046, "c": 7.242}, "sites": [["Np", "1a", 0, 0, 0], ["Np", "1b", 0.5, 0.5, 0.3389], ["O", "2c", 0.5, 0, 0.1714], ["Br", "1a", 0, 0, 0.5453], ["Cl", "1b", 0.5, 0.5, 0.8213]], "relaxed_in": "r²SCAN+U (U = 1 eV on Np)", "starting_structure": "a calculated one from the Open Quantum Materials Database"}, "values": {"sites": {"Np1": {"isomer_shift_mm_per_s": 30, "quadrupole_coupling_mm_per_s": null}, "Np2": {"isomer_shift_mm_per_s": 28, "quadrupole_coupling_mm_per_s": null}}, "mean_isomer_shift_mm_per_s": 29}, "ground_state": {"method": "r²SCAN+U", "program": "dft", "energy_above_hull_meV_per_atom": 5, "magnetic_order": "ferromagnetic", "kind_of_order_is_decided_in_this_method": false}, "notes_on_the_results": {"notes": ["At Np1 the calculation gives a quadrupole coupling eQVzz of +37.98 mm/s, from Vzz = +19.4 at 62° to its shortest bond (to O) and η = 0.01, with Vzz in 10²¹ V/m².", "At Np2 the calculation gives a quadrupole coupling eQVzz of +51.83 mm/s, from Vzz = +26.5 along c and η = 0.01, with Vzz in 10²¹ V/m².", "No quadrupole coupling is given as a value, since the f shell may be partly filled, and this calculation can't be relied on for which of its orbitals are filled.", "No hyperfine field is given, since at Np it usually comes mostly from the 5f electrons' orbital moment, which needs spin–orbit coupling.", "The remaining notes are on the crystal's structure and ground state.", "The magnetic order is undecided, since the lowest states are too close to rank with confidence.", "The gap depends on the order: in r²SCAN+U and on the same k-points, another state, with opposed spins and no net moment, has a gap that is 0.36 eV wider.", "An order of the f orbitals shifts atoms by up to 0.03 Å, which is averaged out in the structure that is given.", "The electrons with a U may settle in several states, and this is the lowest that a search found in this cell."]}, "run_times": {"this_property": ["r²SCAN single point, 2 runs (6 atoms, spin-polarised): 43 s (72 k-points) and 95 s (336 k-points) on 4 vCPUs (Intel Xeon).", "r²SCAN single point with electric field gradients (6 atoms, 336 k-points, spin-polarised, 800 eV cutoff): 3.7 min on 4 vCPUs (Intel Xeon).", "Together these used 24 vCPU-minutes."]}}